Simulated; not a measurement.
{"formula": "NH4CdBr3", "space_group": "Pnma", "property": "dielectric response", "method": {"name": "r²SCAN perturbation theory for the field, and r²SCAN+rVV10 finite displacements for the vibrations, at 0 K", "program": "dft", "known_error": "In our tests against measurements, in r²SCAN, electronic permittivities of main-group and closed-shell compounds were typically 4% too high (65 crystals), but no tested crystal was molecular or hydrogen-bonded."}, "notes": ["Harmonic stretches of bonds to H lie several per cent above the real ones.", "The indices and the reflectance, at normal incidence, hold well below the gap and above the vibrations, and the polarisability is by Clausius and Mossotti's relation. A single permittivity is a mean over directions, and the single index and the reflectance follow from the mean electronic permittivity. The principal indices are listed lowest first, and the birefringence is their spread.", "Tensors have x along a and y in the plane of a and b, and a Born tensor is that of the atom at its site's listed position, with a row for each direction of the field. An element's sites are numbered in the structure's order.", "The listed frequencies are harmonic, at Γ and transverse, with each degenerate set given once, and a negative one is imaginary. Stability away from Γ wasn't calculated.", "The remaining notes are on the crystal's structure and ground state.", "The gap in r²SCAN+rVV10 is typically 20 to 30% too narrow, by our tests."], "values": {"static_permittivity": null, "electronic_permittivity": 3.48, "ionic_permittivity": null, "refractive_index": 1.86, "principal_refractive_indices": [1.82, 1.866, 1.906], "birefringence": 0.086, "reflectance_below_the_gap": 0.091, "electronic_polarisability_Å3_per_formula_unit": 16.4, "static_permittivity_tensor": null, "electronic_permittivity_tensor": [[3.48, 0, 0], [0, 3.63, 0], [0, 0, 3.31]], "born_charges_e": [{"site": "N", "mean": -0.83, "tensor": [[-1.05, 0, 0.1], [0, -0.88, 0], [-0.05, 0, -0.57]]}, {"site": "H1", "mean": 0.52, "tensor": [[0.47, 0, -0.16], [0, 0.51, 0], [-0.12, 0, 0.59]]}, {"site": "H2", "mean": 0.53, "tensor": [[0.52, 0, 0.16], [0, 0.53, 0], [0.22, 0, 0.53]]}, {"site": "H3", "mean": 0.55, "tensor": [[0.79, 0.41, -0.1], [0.33, 0.56, -0.08], [0.01, -0.01, 0.29]]}, {"site": "Cd", "mean": 2.4, "tensor": [[2.25, 0, 0.27], [0, 2.81, 0], [0.24, 0, 2.13]]}, {"site": "Br1", "mean": -1.2, "tensor": [[-1.32, 0, -0.14], [0, -1.03, 0], [-0.2, 0, -1.25]]}, {"site": "Br2", "mean": -1.28, "tensor": [[-1.21, 0, -0.28], [0, -1.7, 0], [-0.24, 0, -0.91]]}, {"site": "Br3", "mean": -1.23, "tensor": [[-1.23, 0, -0.18], [0, -1.36, 0], [-0.14, 0, -1.1]]}], "infrared_active_frequencies_cm-1": [-160, 28, 41, 52, 56, 63, 73, 77, 93, 93, 103, 111, 112, 125, 132, 139, 140, 150, 156, 157, 179, 182, 192, 208, 213, 216, 1357, 1460, 1460, 1461, 1465, 1649, 1702, 1708, 3254, 3258, 3263, 3378, 3397, 3435, 3442], "permittivity_that_each_adds": null, "other_optical_frequencies_cm-1": [-159, -146, -145, 26, 40, 42, 44, 48, 48, 49, 67, 70, 70, 70, 72, 73, 78, 78, 80, 85, 100, 107, 107, 108, 111, 112, 122, 123, 131, 140, 144, 147, 161, 161, 168, 180, 182, 183, 183, 188, 199, 211, 216, 1349, 1349, 1358, 1454, 1456, 1461, 1467, 1645, 1645, 1649, 1702, 1708, 3254, 3258, 3258, 3258, 3263, 3378, 3395, 3439, 3442], "highest_polar_longitudinal_frequency_cm-1": 3443}, "structure": {"cell": {"a": 9.53, "b": 4.134, "c": 15.418}, "sites": [["N", "4c", 0.0512, 0.25, 0.1743], ["H", "4c", 0.0801, 0.25, 0.1104], ["H", "4c", 0.1381, 0.25, 0.2134], ["H", "8d", -0.011, 0.0517, 0.1868], ["Cd", "4c", 0.3372, 0.25, 0.9443], ["Br", "4c", 0.2198, 0.25, 0.7854], ["Br", "4c", 0.3321, 0.25, 0.5055], ["Br", "4c", 0.475, 0.25, 0.1047]], "relaxed_in": "r²SCAN+rVV10", "starting_structure": "a calculated one from the Materials Project"}, "ground_state": {"method": "r²SCAN+rVV10", "program": "dft", "energy_above_hull_meV_per_atom": 0, "magnetic_order": "none"}, "notes_on_the_results": {"notes": ["The static permittivity is too unsure to count as a result. A vibration at Γ is imaginary, at 160i cm⁻¹, so in r²SCAN+rVV10 the crystal would distort, unless zero-point motion or heat holds it. The ions' response holds only at a minimum. Moving the atoms along the vibration at 160i cm⁻¹ would lower the space group to Pna2_1. From the electrons and the real vibrations alone, the static permittivity would be 7.74 along a, 15.9 along b and 5.70 along c, with a mean of 9.78. That leaves out a polar vibration that came out imaginary or at zero, so a real crystal's value may be far higher for a field along that vibration's dipole.", "The lowest optical vibration's kinetic energy is 99% H, and the highest one's 92% H.", "By site, the lowest vibration's kinetic energy is 47% H3, 31% H2 and 22% H1.", "The structure's symmetry forbids piezoelectricity."]}, "run_times": {"this_property": ["r²SCAN+rVV10 finite-difference Γ-point phonons with their ground state (36 atoms, 16 k-points): 2.3 min on 16 vCPUs (AMD EPYC).", "r²SCAN DFPT permittivity and Born charges with their ground state (36 atoms, 16 k-points, further k-points of its own for the field's response): 36 s on 16 vCPUs (AMD EPYC).", "Together these used 47 vCPU-minutes."]}}